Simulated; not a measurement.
{"formula": "Fr2SiCl6", "space_group": "Fm-3m", "property": "band gap", "method": {"name": "HSE06, without phonons or spin–orbit coupling, but for the values that name the coupling", "program": "dft"}, "notes": ["The change that spin–orbit coupling makes to the gap is from HSE06 made self-consistent with it.", "The remaining notes are on the crystal's structure and ground state.", "Nearly all the compounds of Fr from which the hull is built are copies of like elements' compounds, so a missing competing phase is likelier than usual."], "values": {"band_gap_eV": 4.69, "gap_type": "direct", "valence_top_at": "Γ", "conduction_bottom_at": "Γ", "least_direct_gap_eV": 4.69, "band_gap_with_spin_orbit_eV": 4.66, "least_direct_gap_with_spin_orbit_eV": 4.66}, "structure": {"cell": {"a": 10.273}, "sites": [["Fr", "8c", 0.25, 0.25, 0.25], ["Si", "4a", 0, 0, 0], ["Cl", "24e", 0.2173, 0, 0]], "relaxed_in": "r²SCAN+rVV10", "starting_structure": "a guess, made by putting other elements into another crystal's structure, with its cell estimated from like compounds, by learned potentials and a fit to DFT's volumes"}, "ground_state": {"method": "r²SCAN+rVV10", "program": "dft", "energy_above_hull_meV_per_atom": 0, "band_gap_eV": 3.78, "band_gap_with_spin_orbit_eV": 3.76, "magnetic_order": "none"}, "notes_on_the_results": {"on_the_method": {"known_error": "In our tests on ten ionic halides to which it gave 4 to 6 eV, HSE06 was 1.1 to 2.6 eV narrower than the measured band gap."}}, "run_times": {"this_property": ["HSE06 single point with band energies (9 atoms, 3×3×3 k-mesh, bands at 3 k-points): 7 s on 16 vCPUs (AMD EPYC).", "HSE06 single point (9 atoms, 16 k-points): 7 s on 16 vCPUs (AMD EPYC).", "HSE06+SOC single point (9 atoms, 16 k-points): 40 s on 32 vCPUs (Intel Xeon).", "Together these used 25 vCPU-minutes."]}}